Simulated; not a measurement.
{"formula": "NiS", "space_group": "P6_3/mmc", "property": "relaxed structure and formation energy", "method": {"name": "r²SCAN", "program": "dft", "known_error": "On compounds other than oxides and halides in our tests, it missed measured formation enthalpies by 0.06 eV per atom and volumes by 1.6% on average. Its competing phases and elements may have used any of our builds. Put on one zero, their energies agreed within 0.13 meV per atom in nine of ten, but about one magnetic run in fifty ended in another state."}, "notes": ["A learned potential took the relaxation's first steps, and DFT finished it. No distortion of lower symmetry was looked for, except any that an order of spins or orbitals brings, so the crystal may be unstable against one.", "The hull is built from a list of measured and predicted phases of these elements, in the same method. Most of those were relaxed by a learned potential and then loosely by DFT, which in a few left the potential's cell as it was.", "In our tests the cohesive energies of 22 transition metals missed by 0.4 eV per atom on average, and a compound carries its elements' errors in proportion.", "The formation energy is relative to ferromagnetic fcc Ni and orthorhombic S₈.", "r²SCAN's large moments can open a gap in a chalcogenide or pnictide of Fe, Co or Ni that is really a metal, as FeSe is, though a real gap may also be over twice as wide.", "r²SCAN can choose the wrong magnetic order, or give one to a crystal that really has none."], "structure": {"cell": {"a": 3.466, "c": 5.395}, "sites": [["Ni", "2a", 0, 0, 0], ["S", "2c", "1/3", "2/3", 0.25]], "relaxed_in": "r²SCAN", "before_relaxation": {"source": "a measured one from the Crystallography Open Database", "space_group": "P6_3/mmc", "cell": {"a": 3.439, "c": 5.351}, "sites": [["Ni", "2a", 0, 0, 0], ["S", "2c", "1/3", "2/3", 0.25]]}}, "values": {"formation_energy_eV_per_atom": -0.486, "energy_above_hull_meV_per_atom": 0, "cohesive_energy_eV_per_atom": 4.29, "band_gap_eV": 0.67, "gap_is_direct": false, "least_direct_gap_eV": 0.99, "density_g_per_cm3": 5.37, "volume_Å3_per_atom": 14.04, "magnetic_order": "antiferromagnetic", "kind_of_order_is_decided_in_this_method": true, "net_moment_μB_per_formula_unit": 0.0, "dimensions_of_bonding": 3, "is_polar": false, "nearest_neighbours_Å": {"Ni–S": 2.41}, "neighbours": {"Ni": "6 S at 2.41 Å and 2 Ni at 2.70 Å [NiS₆ octahedron]", "S": "6 Ni at 2.41 Å"}, "lowest_mixture_of_other_formulas": [{"formula": "Ni3S4", "space_group": "Fd-3m", "share_of_atoms": 0.583, "formation_energy_eV_per_atom": -0.484, "structure_is_from": "the Materials Project"}, {"formula": "Ni3S2", "space_group": "R32", "share_of_atoms": 0.417, "formation_energy_eV_per_atom": -0.432, "structure_is_from": "the Materials Project"}], "energy_above_that_mixture_meV_per_atom": -24}, "measured": ["Measured at 300 K: a = 3.439 Å and c = 5.351 Å (Trahan et al., Physical Review B, 1970; COD 9009240). The relaxed volume is 2.4% larger.", "The measured magnetic order is antiferromagnetic, in an A-type pattern (quoted by Panda et al., arXiv:1311.7443, 2013).", "The measured Néel temperature is about 265 K, at a first-order transition (quoted by Panda et al., arXiv:1311.7443, 2013).", "The measured Debye temperature is 373 K, in the nonmetallic phase below 265 K, from the low-temperature heat capacity (Coey and Brusetti, Physical Review B, 1974).", "The measured binding energy of the core level of its Ni atoms is 853.4 eV, for the 2p3/2 line, counted from the Fermi level, at room temperature, by x-ray photoemission, on a polycrystal (Krishnakumar et al., arXiv:cond-mat/0004254, 2000).", "A real order can be non-collinear, or repeat over a longer distance than any of the few arrangements that are calculated.", "Measured: band gap 0.15 eV (hexagonal NiAs-type, low-temperature phase, single crystal, optical reflectivity).", "Measured on NiS (phase not stated): cohesive energy 189 kcal/mol.", "Measured on NiS (millerite, R3m): cohesive energy 4.12 eV per atom.", "Measured on NiS (phase not stated): cohesive energy 797 kJ/mol (heats of formation).", "Measured: density 5.5 g/cm³ (NiAs type).", "Measured: formation enthalpy -92.8 kJ/mol, or -0.481 eV/atom (NiAs type, 298 K).", "Measured: formation enthalpy -92.8 kJ/mol (NiAs type, 298 K).", "Measured: volume 13.60 Å³/atom (diffraction).", "Measured: volume 13.71 Å³/atom (300 K, diffraction)."], "notes_on_the_results": {"notes": ["Through its 6 S, Ni shares faces with 2 Ni, edges with 6 Ni, and corners with 12 Ni (Ni–S–Ni 131°).", "Another structure of this formula, one from Alexandria in space group P4_2/mnm, lies 26 meV per atom above the crystal.", "The relaxed crystal is itself among the listed phases, one from the Materials Project, and the Materials Project or the COD lists a sample in its space group.", "The band gap is indirect, from A to a point near k = (0.25, 0, 0.4). The least direct gap lies at a point near k = (0.21, 0, 0.43). Here k is in the reciprocal axes of the conventional cell."]}, "run_times": {"relaxation_and_ground_state": ["r²SCAN single point, 19 runs: from 6 s (4 atoms, 245 k-points, spin-polarised) to 18 s (8 atoms, 576 k-points, spin-polarised, light settings) on 4 vCPUs (AMD EPYC), summing to 3.1 min.", "r²SCAN relaxation, 5 runs (4 atoms, spin-polarised): from 12 s (486 k-points, 6 steps) to 16 s (847 k-points, 10 steps) on 4 vCPUs (AMD EPYC), summing to 74 s.", "r²SCAN relaxation, 3 runs (spin-polarised): from 10 s (8 atoms, 360 k-points, 6 steps) to 16 s (4 atoms, 4,693 k-points, 6 steps) on 16 vCPUs (AMD EPYC), summing to 39 s.", "r²SCAN single point with band energies, 3 runs (4 atoms, 847 k-points, spin-polarised): from 10 s (bands at 105 k-points) to 14 s (bands at 277 k-points) on 4 vCPUs (AMD EPYC), summing to 34 s.", "Together these used 30 vCPU-minutes."]}}